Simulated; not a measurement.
{"film": "amorphous InGaZnO₄ of low density (5.24 g/cm³)", "defect": "none", "method": "Plane-wave PAW DFT in VASP 6.6.1, with the potentials In_d, Ga_d_GW, Zn, O and H, at 450 eV, in a periodic amorphous cell of about 72 metal atoms, made self-consistent at the one k-point (¼, ¼, ¼). Each run begins with a rough one in PBEsol, which in a charged cell gives a BRMIX warning, as it starts from neutral atoms. Every run is a single point at a structure that r²SCAN relaxed in our DFT code, in a cell that a learned potential had quenched. r²SCAN and LAK are meta-GGAs, and HSE06 is a screened hybrid. A shift is a core electron's binding energy, as XPS sees it, less its element's mean in the perfect cell. An initial-state shift has no hole, and is that of the depth of r²SCAN's 1s level, for the metals too. A shift with the hole comes from the cost in total energy of taking an electron from one atom's O 1s, In 3d, Ga 2p or Zn 2p shell and out of the cell, while the valence electrons relax, without spin, and the atoms and the other core electrons are held. That cost less the 1s level's depth is set against its mean over eight O, or two atoms of that metal, drawn at random from the perfect cell, and the difference is added to the initial-state shift. So a cell's drawn atoms of one element have the same mean shift in every method, and the methods' agreement on the metals is partly by construction. The crystals were relaxed in r²SCAN in VASP, and then run likewise. In, Ga and Zn count as bonded to O within 2.65, 2.35 and 2.5 Å, and to H within 2.45, 2.2 and 2.25, and H to O within 1.3.", "film's_making": "The film is modelled by 8 cubic, periodic and stoichiometric cells of 168 atoms, with no surface and no hydrogen of their own. A learned potential cooled each from a melt, at 10 K/ps from 1,900 to 700 K, in a swollen box that it then released, which left it less dense, with wider voids. r²SCAN relaxed the cells to zero pressure, though a cube keeps a shear stress of about 1 GPa, and aged them: it put a vacancy (neutral, and +2) or a proton at each O, or a hydride beside each metal atom, relaxed, undid that and relaxed again, and kept any form that was over 0.04 eV lower with no O–O or metal–metal bond. A wider search can still find lower ones. A sputtered or ALD film isn't made so, and its structure may differ.", "known_errors": "An initial-state shift can have the wrong sign beside a defect: in our first 450 or so defects, r²SCAN's hole added 0.4 to 1.0 eV at a hydroxyl, and took 0.3 to 1.0 eV from a metal with trapped electrons, 0.2 ± 0.1 from a hydride's metal and 0.1 ± 0.2 from an O beside a vacancy. Beside a charged defect that was alone, with no free carriers, the shifts would be roughly 0.2 eV higher for each positive charge and lower for each negative one, which can be 100% of them, and that isn't added. The few drawn atoms leave the zero of the shifts with a hole unsure by about 0.04 eV, or 8% of a shift of 0.5 eV. In five defects' cells, a cutoff of 600 eV or four k-points moved r²SCAN's shifts by at most 0.01 eV, or 2% of their mean size. Between gases, such shifts were within about 5% of those of PySCF with all electrons, though each metal had only two or three gases. No larger cell was tried, and no second code has repeated a film.", "lab_check": "Against hydroxyls' measured O 1s shifts in eight crystalline hydroxides and oxyhydroxides, r²SCAN's were 14% (0.16 eV) off on average, mostly too small, which passes our bar of 25%. LAK's and HSE06's were 12% off. In amorphous InGaZnO₄, ZnGa₂O₄ and ZnAl₂O₄, seven separations of O 1s from a metal's line, less the same in that metal's own oxide, were 92% (0.23 eV) off in r²SCAN, which misses that bar, though the sources themselves scatter by 0.1 to 0.3 eV. The shifts of metal–metal bonds in GaSe and InSe had the right sign and were 33% too small, but are too few for a test. No shift at a vacancy or a hydride was checked.", "series": "XPS shifts: perfect cells of amorphous InGaZnO₄ of low density (5.24 g/cm³)", "cell": {"name": "cell 2", "atoms": "In24 Ga24 Zn24 O96", "side_Å": 13.11, "film's_density_g/cm³": 5.24}, "atoms": [{"line": "In 3d of atom 2", "neighbours": "O at 2.10, 2.14, 2.17, 2.19, 2.25 and 2.33 Å; nearest metal Zn at 3.00 Å", "initial-state_shift_in_r²SCAN_eV": -0.07, "shift_with_the_hole_eV": {"r²SCAN": -0.04, "LAK": -0.01, "HSE06": -0.07}}, {"line": "In 3d of atom 15", "neighbours": "O at 2.01, 2.06, 2.11 and 2.17 Å; nearest metal In at 3.39 Å", "initial-state_shift_in_r²SCAN_eV": 0.17, "shift_with_the_hole_eV": {"r²SCAN": 0.14, "LAK": 0.11, "HSE06": 0.17}}, {"line": "Ga 2p of atom 39", "neighbours": "O at 1.88, 1.92, 1.94, 1.95 and 1.96 Å; nearest metal Zn at 2.80 Å", "initial-state_shift_in_r²SCAN_eV": -0.57, "shift_with_the_hole_eV": {"r²SCAN": -0.52, "LAK": -0.53, "HSE06": -0.52}}, {"line": "Ga 2p of atom 47", "neighbours": "O at 1.85, 1.88, 1.95, 1.98 and 2.15 Å; nearest metal Zn at 3.03 Å", "initial-state_shift_in_r²SCAN_eV": -0.12, "shift_with_the_hole_eV": {"r²SCAN": -0.17, "LAK": -0.15, "HSE06": -0.16}}, {"line": "Zn 2p of atom 57", "neighbours": "O at 1.92, 1.92, 2.04 and 2.22 Å; nearest metal Zn at 2.95 Å", "initial-state_shift_in_r²SCAN_eV": 0.15, "shift_with_the_hole_eV": {"r²SCAN": 0.13, "LAK": 0.14, "HSE06": 0.11}}, {"line": "Zn 2p of atom 64", "neighbours": "O at 1.96, 1.97, 1.97 and 2.00 Å; nearest metal Ga at 2.76 Å", "initial-state_shift_in_r²SCAN_eV": 0.09, "shift_with_the_hole_eV": {"r²SCAN": 0.11, "LAK": 0.1, "HSE06": 0.13}}, {"line": "O 1s of atom 84", "neighbours_(and_how_many_O_each_metal_has)": "Ga at 1.85 Å (4 O), In at 2.07 Å (5 O), Zn at 2.07 Å (5 O)", "initial-state_shift_in_r²SCAN_eV": -0.28, "shift_with_the_hole_eV": {"r²SCAN": -0.31, "LAK": -0.3, "HSE06": -0.31}}, {"line": "O 1s of atom 85", "neighbours_(and_how_many_O_each_metal_has)": "Zn at 1.92 Å (4 O), Zn at 2.11 Å (5 O), In at 2.12 Å (6 O), In at 2.16 Å (6 O)", "initial-state_shift_in_r²SCAN_eV": -0.3, "shift_with_the_hole_eV": {"r²SCAN": -0.43, "LAK": -0.47, "HSE06": -0.46}}, {"line": "O 1s of atom 101", "neighbours_(and_how_many_O_each_metal_has)": "Ga at 1.89 Å (4 O), Ga at 1.91 Å (5 O), Zn at 2.04 Å (4 O), In at 2.42 Å (5 O)", "initial-state_shift_in_r²SCAN_eV": 0.7, "shift_with_the_hole_eV": {"r²SCAN": 0.71, "LAK": 0.71, "HSE06": 0.72}}, {"line": "O 1s of atom 105", "neighbours_(and_how_many_O_each_metal_has)": "Ga at 1.80 Å (4 O), Zn at 1.95 Å (4 O), Ga at 1.95 Å (5 O)", "initial-state_shift_in_r²SCAN_eV": 0.02, "shift_with_the_hole_eV": {"r²SCAN": 0.22, "LAK": 0.23, "HSE06": 0.2}}, {"line": "O 1s of atom 109", "neighbours_(and_how_many_O_each_metal_has)": "Ga at 1.85 Å (4 O), Ga at 1.91 Å (5 O), Ga at 1.92 Å (4 O)", "initial-state_shift_in_r²SCAN_eV": 0.47, "shift_with_the_hole_eV": {"r²SCAN": 0.7, "LAK": 0.72, "HSE06": 0.71}}, {"line": "O 1s of atom 123", "neighbours_(and_how_many_O_each_metal_has)": "In at 2.13 Å (5 O), In at 2.15 Å (6 O), In at 2.16 Å (6 O)", "initial-state_shift_in_r²SCAN_eV": -0.32, "shift_with_the_hole_eV": {"r²SCAN": -0.62, "LAK": -0.63, "HSE06": -0.61}}, {"line": "O 1s of atom 135", "neighbours_(and_how_many_O_each_metal_has)": "Ga at 1.89 Å (4 O), Ga at 1.94 Å (4 O), Zn at 2.03 Å (4 O), Zn at 2.10 Å (5 O)", "initial-state_shift_in_r²SCAN_eV": 0.7, "shift_with_the_hole_eV": {"r²SCAN": 0.79, "LAK": 0.8, "HSE06": 0.8}}, {"line": "O 1s of atom 143", "neighbours_(and_how_many_O_each_metal_has)": "Ga at 1.87 Å (4 O), Zn at 2.08 Å (4 O), Zn at 2.13 Å (4 O), In at 2.19 Å (6 O)", "initial-state_shift_in_r²SCAN_eV": 0.3, "shift_with_the_hole_eV": {"r²SCAN": 0.22, "LAK": 0.23, "HSE06": 0.23}}], "initial-state_shifts_of_all_its_atoms_in_r²SCAN_eV": {"In": {"atoms": 24, "standard_deviation": 0.25, "least": -0.57, "most": 0.46, "mean_by_neighbours,_where_three_or_more_have_them": {"the 3 with 4 O": 0.27, "the 13 with 5 O": 0.0, "the 7 with 6 O": -0.08}}, "Ga": {"atoms": 24, "standard_deviation": 0.19, "least": -0.57, "most": 0.38, "mean_by_neighbours,_where_three_or_more_have_them": {"the 20 with 4 O": 0.03, "the 4 with 5 O": -0.17}}, "Zn": {"atoms": 24, "standard_deviation": 0.26, "least": -0.55, "most": 0.43, "mean_by_neighbours,_where_three_or_more_have_them": {"the 17 with 4 O": 0.07, "the 7 with 5 O": -0.18}}, "O": {"atoms": 96, "standard_deviation": 0.33, "least": -0.81, "most": 0.97, "mean_by_neighbours,_where_three_or_more_have_them": {"the 17 with Ga2Zn": 0.04, "the 4 with GaZn2": -0.02, "the 7 with In2Ga": 0.1, "the 7 with In2GaZn": 0.08, "the 7 with In2Zn": -0.37, "the 10 with In2Zn2": -0.01, "the 3 with In3Zn": -0.24, "the 4 with In4": -0.13, "the 5 with InGa2": 0.01, "the 4 with InGa2Zn": 0.32, "the 11 with InGaZn": -0.24, "the 8 with InGaZn2": 0.14}}}, "mean_binding_energy_of_O_1s_less_a_metal_line's,_less_the_same_in_its_crystalline_oxide_eV": {"In 3d, against In₂O₃": {"r²SCAN": 0.16, "LAK": 0.17, "HSE06": 0.11}, "Ga 2p, against β-Ga₂O₃": {"r²SCAN": -0.27, "LAK": -0.26, "HSE06": -0.25}, "Zn 2p, against ZnO": {"r²SCAN": -0.3, "LAK": -0.3, "HSE06": -0.26}}, "mean_seconds_for_one_hole_on_16_vCPUs,_with_the_last_two_starting_from_r²SCAN's_orbitals": {"the start in PBEsol": 287, "r²SCAN": 473, "LAK": 554, "HSE06": 2842}, "run_times": ["r²SCAN ground state, with core levels and field gradients, in VASP (168 atoms): 1,088 s on 16 vCPUs (AMD EPYC).", "single points with a core hole in r²SCAN, then LAK, then HSE06, in VASP, 14 runs (168 atoms): 2,982 to 5,574 s each on 16 vCPUs (AMD EPYC, Intel Xeon).", "LAK ground state, with core levels and field gradients, in VASP (168 atoms): 921 s on 16 vCPUs (AMD EPYC).", "HSE06 ground state, with core levels and field gradients, in VASP (168 atoms): 3,126 s on 16 vCPUs (AMD EPYC)."]}